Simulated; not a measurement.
{"formula": "YMg", "space_group": "Pm-3m", "property": "relaxed structure and ground state", "method": {"name": "PBE", "program": "dft", "in_general": "The crystal is relaxed with density functional theory in a plane-wave PAW code, using PBE, a GGA functional, with spin. DFT starts from a learned potential's guess (PET-MAD or PET-OMat) where that lies near the starting structure, and from the starting structure too where the guess goes far. A few collinear magnetic orders are tried wherever a moment survives, and the relaxation keeps the starting symmetry unless such an order lowers it. All this is at 0 K, for perfectly ordered crystals, without zero-point energy, spin–orbit coupling, a Hubbard U or long-range dispersion forces."}, "values": {"volume_Å3_per_atom": 27.5, "density_g_per_cm3": 3.42, "formation_energy_eV_per_atom": -0.109, "band_gap_eV": 0.0, "magnetic_order": "none"}, "structure": {"cell": {"a": 3.803}, "sites": [["Y", "1a", 0, 0, 0], ["Mg", "1b", 0.5, 0.5, 0.5]], "relaxed_in": "PBE", "starting_structure": "a measured one from the Crystallography Open Database", "before_relaxation": {"space_group": "Pm-3m", "cell": {"a": 3.797}, "sites": [["Y", "1a", 0, 0, 0], ["Mg", "1b", 0.5, 0.5, 0.5]]}}, "measured": ["Measured at an unlisted temperature: a = 3.797 Å (Zanicchi et al., Journal of the Less-Common Metals 142, L31, 1988; COD 1539461). The relaxed volume is 0.5% larger."], "notes_on_the_results": {"notes": ["Relaxed YMg: space group Pm-3m, 2 atoms in the primitive cell, 27.50 Å³ per atom, 3.42 g/cm³", "Neighbours: Y has 8 Mg at 3.29 Å and 6 Y at 3.80 Å. Mg has 8 Y at 3.29 Å [cube]. The shortest Mg–Mg distance is 3.80 Å.", "Formation energy: −0.109 eV per atom, from hcp Y (space group P6_3/mmc) and hcp Mg (space group P6_3/mmc).", "Magnetism: no moments. No lower state came from starting with parallel or opposed spins.", "Band gap (PBE): none, so it is a metal. The density of states at the Fermi level, averaged over about 0.1 eV, is 1.42 per eV per atom."]}, "run_times": {"this_calculation": ["PBE single point, 9 runs: from 2 s (2 atoms, 11×11×11 k-mesh, light settings) to 4 s (4 atoms, 512 k-points, spin-polarised, light settings) on 4 vCPUs (AMD EPYC), summing to 28 s.", "PBE relaxation, 2 runs (2 atoms, 4 steps): 4 s (13×13×13 k-mesh) and 5 s (4,000 k-points) on 4 vCPUs (AMD EPYC).", "PBE single point with band energies (2 atoms, 864 k-points, bands at 140 k-points): 3 s on 4 vCPUs (AMD EPYC).", "Together these used 2.7 vCPU-minutes."]}}